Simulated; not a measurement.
{"formula": "MoP4O12", "space_group": "P-1", "property": "orbital make-up of the electronic states", "method": {"name": "r²SCAN+U (U = 2.7 eV on Mo), with Löwdin's projections of the states", "program": "our DFT code", "known_error": "In our tests on eleven compounds of Cr to Ni, VASP's U, which acts on other orbitals than our DFT code's, gave the d states 1 to 9 points more of the valence edge, in one made the lowest empty state another band's, and moved the d states' centre up by up to 0.4 eV and the anion's p down by up to 0.6 in the five where those were compared, while another choice of orbitals often changes a share by 10 to 60% of itself."}, "notes": ["Our DFT code projects the states on free atoms' orbitals, made orthogonal by Löwdin's method, and our own script averages over energy, so counts and shares are approximate.", "A shell's centre is the mean energy of the middle 80% of its filled states, over all its element's atoms, and its marks are the means around their 10% and 90% points. Its count includes its share of the bonds, so a formally empty shell has one too.", "Energies are from the valence-band top, and states are counted down to −12 eV. A shell may have gaps between its marks, so its centre is a mean and needn't be a level. Weight in a distant band can pull a mark far out, and the centre too.", "The U lowers the filled states of the shell that it acts on and raises the empty ones, so these figures depend on its size.", "The shares of the highest filled and the lowest empty state are means over any states that are degenerate with them. Those within 0.3 eV can differ, since a flatter band nearby can outweigh that state.", "The rest of the states lies in shells that aren't named, such as most elements' outer s, or in no orbital, as between the atoms. Most metals' empty p shells aren't projected on, so their neighbours' counts and shares take in part of that weight.", "The remaining notes are on the crystal's structure and ground state.", "The gap in r²SCAN+U may be too narrow, but a U on Mo or W can also open a gap in a crystal that is really a metal.", "r²SCAN+U can choose the wrong magnetic order, or give one to a crystal that really has none.", "With a U, an order of the d orbitals can distort a crystal far more than it really does."], "caution": "Some of these results are doubtful; see the notes after them.", "structure": {"cell": {"a": 7.295, "b": 7.393, "c": 9.691, "alpha": 107.51, "beta": 99.79, "gamma": 111.21}, "sites": [["Mo", "2i", 0.0571, 0.3028, 0.2497], ["P", "2i", 0.2615, 0.7868, 0.5242], ["P", "2i", 0.2639, 0.2342, 0.9707], ["P", "2i", 0.2799, 0.0045, 0.3145], ["P", "2i", 0.3105, 0.534, 0.8154], ["O", "2i", 0.0956, 0.7378, 0.598], ["O", "2i", 0.1362, 0.5955, 0.8315], ["O", "2i", 0.1517, 0.0007, 0.9033], ["O", "2i", 0.1704, 0.8227, 0.1702], ["O", "2i", 0.2092, 0.3521, 0.1014], ["O", "2i", 0.242, 0.1999, 0.3397], ["O", "2i", 0.2451, 0.9586, 0.4626], ["O", "2i", 0.2487, 0.3169, 0.8401], ["O", "2i", 0.2603, 0.6089, 0.3998], ["O", "2i", 0.3676, 0.5133, 0.6769], ["O", "2i", 0.4753, 0.9169, 0.6546], ["O", "2i", 0.4961, 0.702, 0.9707]], "relaxed_in": "r²SCAN+U (U = 2.7 eV on Mo)", "starting_structure": "a calculated one from the Alexandria database"}, "values": {"filled_shells": {"Mo 4d": {"electrons_per_atom": 3.6, "centre_eV": -3.89, "lower_mark_eV": -8.0, "upper_mark_eV": -0.1}, "P 3p": {"electrons_per_atom": 1.1, "centre_eV": -6.63, "lower_mark_eV": -10.6, "upper_mark_eV": -2.3}, "O 2p": {"electrons_per_atom": 4.9, "centre_eV": -4.01, "lower_mark_eV": -8.2, "upper_mark_eV": -1.3}}, "shares_within_0.3_eV_of_the_valence_band_top_percent": {"O 2p": 51, "Mo 4d": 44, "P 3p": 2, "the rest": 4}, "shares_within_0.3_eV_of_the_conduction_band_bottom_percent": {"Mo 4d": 70, "O 2p": 24, "P 3p": 3, "the rest": 4}, "shares_of_the_highest_filled_state_percent": {"O 2p": 52, "Mo 4d": 43, "P 3p": 2, "the rest": 4}, "shares_of_the_lowest_empty_state_percent": {"Mo 4d": 70, "O 2p": 23, "P 3p": 3, "the rest": 4}}, "ground_state": {"method": "r²SCAN+U", "program": "our DFT code", "energy_above_hull_meV_per_atom": 17, "magnetic_order": "antiferromagnetic"}, "notes_on_the_results": {"notes": ["What a shell has below the lowest energy that is counted, as in the 2s bands of N, O and F, is left out, so its count can be short. That limit may run through a band here, so the marks and centres of P 3p may depend on it.", "The remaining notes are on the crystal's structure and ground state.", "The crystal's relaxation began in space group C2/c with 34 atoms in the primitive cell, and didn't keep that symmetry.", "Another structure of this formula, one from the Materials Project in space group C2/c, lies 6 meV per atom below the crystal.", "The electrons with a U may settle in several states, and this is the lowest that a search found in this cell."]}, "run_times": {"this_property": ["Our DFT code, r²SCAN+U single point with density of states (34 atoms, 48 k-points, 567-point k-mesh for the density of states, spin-polarised): 11 min on 16 vCPUs (AMD EPYC)."]}}